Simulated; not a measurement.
{"formula": "C10H2N4O8Pb3", "space_group": "C2/c", "property": "refractive index and optical absorption", "method": {"name": "r²SCAN+rVV10 by independent particles, moved to HSE06's gap, without excitons, local fields, phonons or spin–orbit coupling", "program": "dft", "known_error": "In our tests on 54 crystals with direct gaps over 1.2 eV, it missed the refractive index measured below the gap by 3% on average, while Abbe numbers were about a quarter too high, and absorption near the edge was often only half the measured."}, "notes": ["Local fields, which are strong in a molecule or a molecular ion, would lower the index most along its bonds, and can halve the birefringence, though they hardly changed a carbonate's. If p, d or f levels of Pb form a band edge, spin–orbit coupling mixes them, which can brighten a weak or forbidden transition, though not one that parity forbids, and can shrink the spread between polarisations.", "Coordinates of k are in the reciprocal axes of the conventional cell.", "The remaining notes are on the crystal's structure and ground state.", "The gap in r²SCAN+rVV10 is typically 20 to 30% too narrow, by our tests."], "caution": "Some of these results are doubtful; see the notes after them.", "structure": {"cell": {"a": 22.564, "b": 4.704, "c": 14.423, "beta": 114.59}, "sites": [["Pb", "4e", 0, 0.0485, 0.25], ["Pb", "8f", 0.1975, 0.1206, 0.5986], ["C", "8f", 0.0805, 0.4923, 0.1512], ["C", "8f", 0.1094, 0.4582, 0.8138], ["C", "8f", 0.1114, 0.4522, 0.4135], ["C", "8f", 0.1455, 0.2713, 0.7823], ["C", "8f", 0.1953, 0.0523, 0.8346], ["O", "8f", 0.071, 0.2605, 0.4118], ["O", "8f", 0.1537, 0.448, 0.9952], ["O", "8f", 0.203, 0.0517, 0.4179], ["O", "8f", 0.2293, 0.0282, 0.2867], ["N", "8f", 0.0687, 0.3958, 0.2291], ["N", "8f", 0.1266, 0.3083, 0.6796], ["H", "8f", 0.0558, 0.4158, 0.0738]], "relaxed_in": "r²SCAN+rVV10", "starting_structure": "a measured one from the Crystallography Open Database"}, "values": {"refractive_index_at_long_wavelengths": 1.92, "electronic_permittivity": 3.69, "refractive_index_at_589_nm": 1.98, "refractive_index_at_589_nm_by_polarisation": {"along b": 1.92, "perpendicular to the bc plane": 1.95, "along c": 2.06}, "birefringence_at_long_wavelengths": 0.129, "birefringence_at_589_nm": 0.139, "abbe_number": 23, "onset_of_direct_absorption_at_1_per_μm_eV": 4.36, "onset_above_band_gap_eV": 0.17, "onset_of_direct_absorption_at_10_per_μm_eV": 4.47, "direct_absorption_at_589_nm_per_μm": 0, "efficiency_of_an_ideal_solar_cell_0.5_μm_thick_by_direct_absorption_percent": 0.0}, "ground_state": {"method": "r²SCAN+rVV10", "program": "dft", "energy_above_hull_meV_per_atom": 138, "magnetic_order": "none"}, "notes_on_the_results": {"notes": ["Every transition is moved up by 0.90 eV, which makes the least direct gap 4.33 eV, as in HSE06. The band gap in HSE06 is 4.19 eV, and without phonons nothing is absorbed between the two.", "The transition across r²SCAN+rVV10's least direct gap, at a point near k = (1.1, 0, −0.17), is weak: its Kane energy 2|p|²/m is 0.15 eV, as a mean over polarisations. The first transition at that point whose mean Kane energy is 1 eV or more lies 1.37 eV higher.", "Some polarisation reaches 1 per μm at 4.33 eV, and at 4.44 eV all of them do, a spread of 0.11 eV. The first polarisation lies nearly perpendicular to the bc plane and the last along b, 90° apart.", "Up to 11 eV, the mean ε₂, smoothed by 0.1 eV, has peaks of 3.2 at 4.8 eV, 4.3 at 6.7 eV and 3.9 at 8.7 eV.", "Spin–orbit coupling, which is left out, narrows the least direct gap by 0.10 eV, and may move the onsets by as much.", "The onsets share the error of HSE06's gap. In our tests on crystals other than halides to which it gave 4 to 6 eV, HSE06 missed 14 measured band gaps by 0.4 eV on average, nearly always too narrow, and 28 edges of absorption by as much, either way."]}, "run_times": {"this_property": ["HSE06 single point with band energies (54 atoms, 12 k-points, bands at 7 k-points): 41 s on 32 vCPUs (AMD EPYC).", "r²SCAN+rVV10 single point with independent-particle optics (54 atoms, 36 k-points, 305 bands, k·p interpolation between the k-points): 66 s on 16 vCPUs (AMD EPYC).", "r²SCAN+rVV10 single point with independent-particle optics (54 atoms, 36 k-points, 1 k-point for the optics, 82 empty bands): 52 s on 16 vCPUs (AMD EPYC).", "Together these used 53 vCPU-minutes."]}}